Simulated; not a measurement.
{"formula": "TiFe14Ge", "space_group": "Cmmm", "property": "plasma frequency and Fermi velocity", "method": {"name": "r²SCAN", "program": "The DFT code and BoltzTraP2 26.3.1", "known_error": "In our tests on 28 metals, its plasma frequencies missed the measured ones by 13% in the median and were mostly too high, most of all in the magnets Fe and FeSn, at 1.7 and 2.6 times the measured."}, "notes": ["BoltzTraP2 interpolated the bands from 1281 irreducible k-points. The sums over the Fermi surface are at 300 K, without spin–orbit coupling. The plasma frequency is Drude's, unscreened. All electrons are taken to have one mean free path λ, which isn't calculated. Correlations that make electrons heavier are left out.", "These are the figures of the magnetic order that is given, and can change much with that order.", "The remaining notes are on the crystal's structure and ground state.", "r²SCAN puts the magnetic metals Cr, Fe and Co too low in energy beside many of their compounds, so one that has been made can seem unstable, most of all where that element is among its competing phases.", "r²SCAN can give a metal moments that are too large, or that the real one lacks, and can choose the wrong order."], "values": {"plasma_frequency_eV": 3.86, "rms_fermi_velocity_1e5_m_per_s": 3.79, "resistivity_times_mean_free_path_1e-16_ohm_m2": 15.1, "lowest_plasma_frequency_eV": 3.74, "highest_plasma_frequency_eV": 4.05, "resistivity_times_mean_free_path_along_best_axis_1e-16_ohm_m2": 12.5, "resistivity_times_mean_free_path_along_worst_axis_1e-16_ohm_m2": 17.4, "spin_polarisation_of_current_percent": 47}, "structure": {"cell": {"a": 5.793, "b": 8.152, "c": 8.151}, "sites": [["Ti", "2a", 0, 0, 0], ["Fe", "2c", 0.5, 0, 0.5], ["Fe", "2d", 0, 0, 0.5], ["Fe", "4e", 0.25, 0.25, 0], ["Fe", "4f", 0.25, 0.25, 0.5], ["Fe", "8n", 0, 0.2513, 0.2507], ["Fe", "8o", 0.2488, 0, 0.2576], ["Ge", "2b", 0.5, 0, 0]], "relaxed_in": "r²SCAN", "starting_structure": "a calculated one from the Alexandria database"}, "ground_state": {"method": "r²SCAN", "program": "dft", "energy_above_hull_meV_per_atom": 31, "magnetic_order": "ferrimagnetic"}, "notes_on_the_results": {"notes": ["The plasma frequency is 4.05 eV along a, 3.78 along b and 3.74 along c, with a root mean square of 3.86.", "The resistivity times λ is 12.5 × 10⁻¹⁶ Ω m² along a, 16.4 along c and 17.4 along b, with a harmonic mean of 15.1.", "The mean plasma frequency is 3.31 eV for the majority spin and 1.99 eV for the minority spin, which add in squares. In these sums the two spins have 0.15 and 0.33 states per eV and atom, with root-mean-square velocities of 5.78 and 2.35 × 10⁵ m/s. With one relaxation time, the current's spin polarisation is 47%, in favour of the majority spin."]}, "run_times": {"this_property": ["r²SCAN single point with band energies, 15 runs (16 atoms, 1,024 k-points, spin-polarised): from 50 s (bands at 160 k-points) to 2.3 min (bands at 256 k-points) on 16 vCPUs, summing to 24 min.", "BoltzTraP2, band interpolation and Boltzmann transport, 4 runs (16 atoms, 24 bands): from 5 s (78 irreducible k-points) to 18 s (1,281 irreducible k-points) on 4 vCPUs (AMD EPYC), summing to 40 s.", "Together these used 6.6 vCPU-hours."]}}